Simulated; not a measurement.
{"formula": "RbZn3F9", "space_group": "P6/mmm", "property": "electric field gradients and quadrupole couplings", "method": {"name": "r²SCAN", "program": "dft", "known_error": "In our tests on 74 crystals, 83 quadrupole couplings of various elements lay typically 10% from the measured ones, and within 25% four times in five, though small ones can be far off."}, "notes": ["The gradients are for atoms at rest. Vzz is the tensor's principal value of largest size. A coupling is the size of eQVzz/h, for the isotope's tabulated quadrupole moment Q (Stone, IAEA, INDC(NDS)-0833, 2021). A site's number counts its element's sites in the structure's order."], "caution": "Some of these results are doubtful; see the notes after them.", "values": {"sites": {"Rb": {"Vzz_1e21_V_per_m2": 2.91, "asymmetry": 0.0, "isotope": "87Rb", "quadrupole_coupling_size_MHz": 9.39, "highest_NQR_line_MHz": 4.7}, "Zn": {"Vzz_1e21_V_per_m2": 1.55, "asymmetry": 0.2, "Vzz_axis": "along c (towards a neighbouring F)", "isotope": "67Zn", "quadrupole_coupling_size_MHz": 4.59, "highest_NQR_line_MHz": 1.36}, "F1": {"Vzz_1e21_V_per_m2": 21.0, "asymmetry": 0.03}, "F2": {"Vzz_1e21_V_per_m2": 16.8, "asymmetry": 0.24}}}, "structure": {"cell": {"a": 7.358, "c": 3.843}, "sites": [["Rb", "1a", 0, 0, 0], ["Zn", "3g", 0.5, 0, 0.5], ["F", "3f", 0.5, 0, 0], ["F", "6m", 0.2019, 0.4038, 0.5]], "relaxed_in": "r²SCAN", "starting_structure": "a calculated one from the Alexandria database"}, "ground_state": {"method": "r²SCAN", "program": "dft", "energy_above_hull_meV_per_atom": 19, "magnetic_order": "none"}, "notes_on_the_results": {"notes": ["At Zn, a coarser mesh of k-points changes the gradient by 18%.", "At Rb, F1 and F2, a coarser mesh of k-points may change the gradient by up to a quarter, or by 0.04 × 10²¹ V/m² where it is small.", "The remaining notes are on the crystal's structure and ground state.", "By the formula's charges, its anions' p bands have holes, which r²SCAN tends to spread too far. A real crystal would probably trap those, on single anions or between two, and so have a gap."]}, "run_times": {"this_property": ["r²SCAN single point with electric field gradients (13 atoms, 1,377 k-points): 12 s on 16 vCPUs (Intel Xeon).", "r²SCAN single point with electric field gradients (13 atoms, 637 k-points): 22 s on 4 vCPUs (Intel Xeon).", "Together these used 4.7 vCPU-minutes."]}}